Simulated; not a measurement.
{"material": "amorphous SiO₂/largely crystalline HfO₂ with an oxide layer of 75% La and 25% Al", "family": "dipole layers between amorphous silica and largely crystalline hafnia", "design": {"dopant": "La", "codopant": "Al", "share": 25}, "added_cations_1e14_per_cm2": {"Al": 1.81, "La": 5.44}, "method": "Learned potentials made this structure. NEP89 quenched the two films, and PET-MAD relaxed them, and then, with every mass set to 25 u, melted the middle of the stack at 5000 K, held it at 3200 K for 4.5 ps, cooled it to 1400 K in 9 ps and then to 100 K, and relaxed it. r²SCAN at 500 eV (PAW, Γ point, dipole correction) then relaxed it for up to 12 steps, towards 0.12 eV/Å. Atoms tagged 0 stayed where the potentials put them, and those tagged 2 moved as one body. The undoped stacks' and crystalline oxides' values were calculated beforehand in the DFT code, with the same PAW files. A threshold shift is the vacuum step of a blank, which is the same stack with a layer of HfO₂, less this stack's.", "check_against_measurements": "This method missed its check: for six elements, differences between mean shifts were 0.32 V off, where 0.25 was allowed and predicting no change gives 0.44. That supports a large change's direction, and not its size. The other quantities are unchecked. Measured with Al alone, in other stacks: +40 mV for each 10¹⁴/cm² (Suarez-Segovia et al., IEEE Electron Device Letters), and +0.12 V for 0.56 nm of its oxide (Zheng et al., IEEE Transactions on Electron Devices, 2022).", "limits": "There is no silicon channel, gate metal or fixed charge, and the layer was put at the interface by hand. The potentials have no explicit long-range electrostatics. PET-MAD's energies favour large dipoles more than r²SCAN's do, so it probably exaggerates differences between layers. The slab's free faces can set its gap. The melt's height is fixed by an assumed volume for each oxide, which the added thickness mostly repeats.", "note": "This is one small glass. Its step scatters from glass to glass by 0.6 to 1.2 V, depending on the layer, so only the mean of many is a prediction. A state's shares are as the DFT code divides it among the atoms, and another division would give other shares.", "zero_of_the_shifts": "The blank only adds HfO₂ to HfO₂, which should shift nothing, yet its vacuum step lies 0.26 ± 0.05 V from that of the stack with no layer, for an unknown cause. So the zero of these shifts is unsure by about that much, and those from the blank were mostly more negative than the measured ones.", "threshold_shift_of_all_cells_V": {"mean": -0.486, "standard_error": 0.073, "cells": 128, "mean_from_the_stack_with_no_layer": -0.221}, "r2SCAN": {"vacuum_step_hafnia_less_silica_eV": -1.963, "slab_gap_eV": 3.814, "highest_filled_state_shares": {"Si": 0.02, "O": 0.95, "Hf": 0.0, "La": 0.02, "Al": 0.0}, "lowest_empty_state_shares": {"Si": 0.0, "O": 0.4, "Hf": 0.6, "La": 0.0, "Al": 0.0}, "threshold_shift_V": 0.27, "largest_force_left_eV_per_angstrom": 0.053, "dopants": {"Al": {"effective_coordination_number": 3.96, "oxygen_bond_angstrom": 1.756, "share_of_its_oxygens_on_Si": 0.38, "share_of_its_oxygens_on_Hf": 0.5}, "La": {"effective_coordination_number": 5.07, "oxygen_bond_angstrom": 2.396, "share_of_its_oxygens_on_Si": 0.62, "share_of_its_oxygens_on_Hf": 0.38}}, "Si_O_Si_bridges": 38, "oxygens_on_one_Si": 20, "O_O_bonds": 0}, "structure_from_the_learned_potentials": {"cell_angstrom": [10.5, 10.5, 29.0], "elements": "Si O O O O O Si O O O O O Si Si O Si O O O Si O O O Si O Si Si Si O O Si Si O Si Si Si O O O Si Si O Si O O Si O O O O O Si O Si O O O O Si O Si O Si O O O O O O O O O O O O O O O Hf Hf O O O O O Hf Hf Hf Hf O O O O O O O Hf O Hf Hf O Hf O Hf Hf O O O O O Hf O O O O O O Hf O O O Hf O O Hf Hf O Hf O O Hf O Hf Hf O Hf O O O O O O Hf Hf O O O La O Al O O O O O La La La O Al La La O O", "tags": "11011111001111111000010010000111011000100000100000101010101000101110011111122212122121211121221121222221222111211212211212111112221221221112221111111111111111111111", "positions_angstrom": [[0.681, 2.187, 11.373], [4.763, 0.881, 15.735], [5.498, 1.942, 7.646], [8.163, 9.038, 16.497], [7.336, 1.848, 11.898], [3.82, 7.591, 9.926], [2.559, 6.779, 9.325], [2.911, 5.161, 16.281], [8.62, 5.064, 6.546], [3.021, 6.167, 7.852], [1.955, 1.174, 11.656], [8.812, 3.925, 11.053], [4.895, 8.681, 10.467], [8.582, 2.822, 12.244], [5.782, 8.582, 11.788], [9.402, 7.129, 12.533], [6.325, 4.73, 11.113], [2.45, 4.68, 5.643], [6.457, 4.384, 7.875], [3.416, 8.642, 6.107], [3.221, 0.674, 7.286], [8.127, 5.729, 9.174], [1.993, 8.897, 6.903], [6.089, 3.212, 6.824], [5.275, 8.798, 16.319], [8.752, 9.887, 7.168], [2.376, 6.126, 6.337], [6.188, 8.374, 7.658], [5.011, 3.895, 5.82], [3.744, 1.852, 9.76], [1.509, 5.259, 11.896], [3.531, 0.997, 11.116], [9.232, 0.253, 5.869], [7.815, 5.203, 10.705], [5.109, 10.296, 16.819], [0.744, 7.982, 7.43], [3.233, 3.182, 7.639], [9.786, 8.64, 7.341], [1.189, 7.62, 8.964], [7.53, 5.58, 7.662], [8.826, 3.444, 6.447], [0.48, 1.343, 7.486], [0.002, 1.269, 5.926], [3.533, 9.895, 5.077], [2.185, 5.754, 10.505], [3.462, 3.5, 6.039], [7.404, 2.807, 5.976], [4.726, 8.61, 7.04], [8.807, 0.345, 8.487], [3.287, 2.171, 5.132], [8.89, 7.193, 14.091], [3.953, 1.818, 8.188], [9.96, 1.93, 12.435], [2.821, 0.724, 5.68], [8.201, 6.431, 11.68], [9.991, 2.781, 5.52], [4.366, 1.629, 12.341], [9.069, 2.975, 7.989], [8.536, 10.469, 15.666], [6.768, 6.92, 7.24], [9.789, 1.638, 8.546], [0.836, 6.633, 6.499], [4.348, 4.335, 16.277], [7.237, 9.408, 6.994], [3.929, 10.008, 10.671], [0.008, 1.802, 9.958], [1.157, 3.702, 11.519], [3.229, 7.18, 5.426], [1.272, 0.677, 5.166], [0.231, 6.178, 12.298], [8.135, 3.572, 13.623], [6.031, 8.76, 9.238], [1.082, 5.314, 20.039], [9.027, 5.311, 20.143], [9.026, 1.896, 20.235], [10.113, 5.334, 23.874], [2.056, 5.34, 23.913], [7.624, 3.592, 22.105], [2.432, 1.853, 18.465], [0.908, 0.084, 23.494], [9.017, 0.064, 18.472], [10.151, 3.584, 21.917], [2.058, 8.833, 23.913], [7.812, 10.291, 14.254], [4.858, 5.346, 23.855], [10.405, 0.059, 19.896], [3.489, 8.838, 22.379], [10.453, 3.578, 19.797], [2.522, 5.35, 18.502], [3.771, 8.901, 20.222], [4.86, 1.845, 23.857], [1.289, 6.946, 18.165], [10.15, 7.086, 21.917], [4.899, 7.09, 21.897], [1.067, 8.755, 19.975], [1.284, 0.063, 18.365], [8.741, 5.342, 22.401], [9.2, 7.263, 18.309], [8.741, 1.842, 22.401], [0.909, 7.086, 23.496], [7.626, 7.094, 22.106], [6.149, 0.094, 23.489], [4.858, 8.843, 23.853], [2.494, 8.66, 18.469], [0.91, 3.585, 23.496], [2.37, 0.086, 22.095], [4.898, 3.589, 21.9], [1.845, 8.911, 16.506], [2.034, 1.412, 16.504], [3.766, 5.176, 20.141], [6.151, 3.593, 23.488], [9.241, 3.48, 18.148], [6.332, 1.77, 19.932], [7.298, 5.343, 23.918], [3.794, 1.859, 20.05], [2.373, 3.589, 22.098], [10.114, 8.842, 23.873], [7.847, 8.831, 18.573], [6.31, 8.901, 19.954], [2.06, 1.835, 23.913], [6.734, 3.575, 18.226], [6.151, 7.093, 23.486], [6.286, 5.347, 19.95], [3.912, 10.4, 18.079], [5.236, 7.097, 19.759], [7.826, 5.332, 18.398], [8.251, 1.437, 16.386], [3.49, 1.838, 22.381], [7.301, 1.845, 23.923], [7.623, 0.095, 22.107], [5.274, 3.585, 19.708], [7.298, 8.845, 23.919], [3.489, 5.341, 22.381], [5.142, 0.084, 19.806], [2.37, 7.089, 22.094], [8.741, 8.844, 22.4], [9.028, 8.821, 20.31], [1.059, 1.836, 20.012], [1.464, 3.592, 18.257], [4.897, 0.092, 21.9], [10.118, 1.835, 23.87], [10.149, 0.082, 21.914], [10.458, 7.038, 19.849], [7.858, 1.848, 18.448], [6.364, 0.128, 17.952], [6.677, 7.105, 18.182], [10.184, 10.341, 15.59], [9.544, 3.646, 15.561], [5.612, 5.281, 16.139], [1.926, 4.754, 14.787], [8.366, 5.595, 16.47], [4.241, 3.44, 14.92], [9.551, 8.641, 12.009], [4.1, 3.636, 17.853], [1.28, 3.132, 14.628], [5.747, 3.47, 12.844], [6.7, 7.195, 15.513], [10.281, 7.449, 16.035], [3.813, 7.065, 18.353], [1.076, 10.466, 16.591], [2.945, 1.566, 14.403], [7.71, 9.915, 12.041], [2.5, 5.244, 13.18], [0.452, 5.496, 15.354]]}, "structure_after_r2SCAN": {"cell_angstrom": [10.5, 10.5, 29.0], "elements": "Si O O O O O Si O O O O O Si Si O Si O O O Si O O O Si O Si Si Si O O Si Si O Si Si Si O O O Si Si O Si O O Si O O O O O Si O Si O O O O Si O Si O Si O O O O O O O O O O O O O O O Hf Hf O O O O O Hf Hf Hf Hf O O O O O O O Hf O Hf Hf O Hf O Hf Hf O O O O O Hf O O O O O O Hf O O O Hf O O Hf Hf O Hf O O Hf O Hf Hf O Hf O O O O O O Hf Hf O O O La O Al O O O O O La La La O Al La La O O", "tags": "11011111001111111000010010000111011000100000100000101010101000101110011111122212122121211121221121222221222111211212211212111112221221221112221111111111111111111111", "positions_angstrom": [[0.704, 2.04, 11.367], [4.949, 0.372, 15.538], [5.498, 1.942, 7.646], [8.31, 8.499, 16.238], [7.388, 1.613, 11.661], [3.836, 7.45, 9.941], [2.544, 6.724, 9.311], [3.047, 4.615, 16.086], [8.62, 5.064, 6.546], [3.021, 6.167, 7.852], [1.945, 0.974, 11.571], [8.815, 3.767, 10.916], [4.862, 8.587, 10.419], [8.552, 2.643, 12.072], [5.68, 8.525, 11.776], [9.478, 6.912, 12.412], [6.323, 4.576, 10.986], [2.45, 4.68, 5.643], [6.457, 4.384, 7.875], [3.416, 8.642, 6.107], [3.221, 0.674, 7.286], [8.149, 5.709, 9.16], [1.993, 8.897, 6.903], [6.089, 3.212, 6.824], [5.423, 8.246, 16.028], [8.752, 9.887, 7.168], [2.376, 6.126, 6.337], [6.188, 8.374, 7.658], [5.011, 3.895, 5.82], [3.73, 1.845, 9.756], [1.592, 5.069, 11.795], [3.498, 0.84, 10.988], [9.232, 0.253, 5.869], [7.816, 5.056, 10.629], [5.288, 9.732, 16.564], [0.744, 7.982, 7.43], [3.233, 3.182, 7.639], [9.786, 8.64, 7.341], [1.192, 7.599, 8.966], [7.53, 5.58, 7.662], [8.826, 3.444, 6.447], [0.48, 1.343, 7.486], [0.002, 1.269, 5.926], [3.533, 9.895, 5.077], [2.201, 5.606, 10.404], [3.462, 3.5, 6.039], [7.404, 2.807, 5.976], [4.726, 8.61, 7.04], [8.807, 0.345, 8.487], [3.287, 2.171, 5.132], [9.05, 6.911, 13.985], [3.953, 1.818, 8.188], [9.969, 1.86, 12.431], [2.821, 0.724, 5.68], [8.195, 6.214, 11.688], [9.991, 2.781, 5.52], [4.412, 1.322, 12.212], [9.069, 2.975, 7.989], [8.724, 9.908, 15.41], [6.768, 6.92, 7.24], [9.789, 1.638, 8.546], [0.836, 6.633, 6.499], [4.483, 3.788, 16.041], [7.237, 9.408, 6.994], [3.858, 9.89, 10.439], [-0.012, 1.69, 9.969], [1.225, 3.534, 11.397], [3.229, 7.18, 5.426], [1.272, 0.677, 5.166], [0.313, 5.975, 12.206], [8.033, 3.349, 13.449], [6.05, 8.696, 9.249], [1.271, 4.717, 19.8], [9.222, 4.707, 19.869], [9.223, 1.301, 19.962], [10.32, 4.717, 23.597], [2.263, 4.723, 23.636], [7.831, 2.975, 21.828], [2.606, 1.237, 18.234], [1.115, -0.532, 23.217], [9.203, -0.541, 18.221], [10.358, 2.967, 21.639], [2.264, 8.217, 23.636], [7.968, 9.874, 14.014], [5.065, 4.729, 23.578], [10.594, -0.559, 19.628], [3.696, 8.222, 22.102], [10.644, 2.977, 19.52], [2.702, 4.748, 18.274], [3.968, 8.3, 19.947], [5.066, 1.228, 23.58], [1.477, 6.346, 17.916], [10.357, 6.469, 21.64], [5.106, 6.474, 21.619], [1.263, 8.141, 19.722], [1.478, -0.56, 18.124], [8.948, 4.725, 22.124], [9.379, 6.671, 18.028], [8.948, 1.225, 22.124], [1.116, 6.47, 23.218], [7.834, 6.477, 21.828], [6.356, -0.523, 23.211], [5.065, 8.226, 23.576], [2.686, 8.047, 18.206], [1.117, 2.969, 23.218], [2.577, -0.531, 21.818], [5.105, 2.972, 21.623], [2.038, 8.334, 16.254], [2.135, 0.846, 16.286], [3.969, 4.564, 19.893], [6.358, 2.976, 23.211], [9.43, 2.898, 17.87], [6.531, 1.167, 19.66], [7.505, 4.727, 23.641], [3.992, 1.251, 19.796], [2.58, 2.972, 21.821], [10.321, 8.225, 23.596], [8.028, 8.234, 18.302], [6.507, 8.303, 19.691], [2.267, 1.218, 23.636], [6.917, 2.977, 17.947], [6.358, 6.477, 23.208], [6.486, 4.748, 19.667], [4.094, 9.811, 17.819], [5.438, 6.496, 19.479], [8.018, 4.728, 18.104], [8.473, 0.868, 16.153], [3.697, 1.222, 22.104], [7.508, 1.228, 23.646], [7.83, -0.522, 21.83], [5.477, 2.984, 19.436], [7.505, 8.228, 23.642], [3.696, 4.724, 22.104], [5.34, -0.514, 19.531], [2.577, 6.472, 21.817], [8.948, 8.228, 22.122], [9.222, 8.2, 20.039], [1.245, 1.218, 19.762], [1.662, 2.987, 18.035], [5.104, -0.525, 21.623], [10.325, 1.219, 23.592], [10.356, -0.535, 21.637], [10.639, 6.435, 19.572], [8.061, 1.266, 18.175], [6.547, -0.472, 17.688], [6.856, 6.513, 17.9], [10.363, 9.732, 15.34], [9.686, 3.07, 15.222], [5.744, 4.715, 15.804], [2.108, 4.202, 14.561], [8.523, 4.995, 16.189], [4.275, 2.919, 14.684], [9.594, 8.4, 11.837], [4.298, 3.078, 17.595], [1.489, 2.586, 14.315], [5.692, 3.24, 12.649], [6.87, 6.654, 15.246], [10.491, 6.872, 15.813], [4.004, 6.452, 18.1], [1.237, 9.868, 16.359], [3.099, 0.942, 14.214], [7.727, 9.677, 11.799], [2.631, 4.961, 13.041], [0.596, 4.892, 15.103]]}, "run_times": ["melt and quench of 2 cells with the learned potential PET-MAD, 64 runs (164 atoms): 2,437 to 4,564 s each on 4 vCPUs (AMD EPYC, Intel Xeon).", "r²SCAN relaxation, 128 runs (164 atoms): 139 to 1,220 s each on 16 vCPUs (AMD EPYC, Intel Xeon).", "HSE06 single point, 4 runs (164 atoms): 522 to 1,167 s each on 16 vCPUs (AMD EPYC, Intel Xeon)."]}